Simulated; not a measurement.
{"formula": "Sc2NiRu", "space_group": "P4/mmm", "property": "relaxed structure and formation energy", "method": {"name": "r²SCAN", "program": "dft", "known_error": "On alloys and other crystals with few anions or none in our tests, it missed measured formation enthalpies by 0.05 eV per atom and volumes by 1.5% on average. Its competing phases and elements may have used any of our builds. Put on one zero, their energies agreed within 0.13 meV per atom in nine of ten, but about one magnetic run in fifty ended in another state."}, "notes": ["A learned potential took the relaxation's first steps, and DFT finished it. No distortion of lower symmetry was looked for, except any that an order of spins or orbitals brings, so the crystal may be unstable against one.", "The hull is built from a list of measured and predicted phases of these elements, in the same method. Most of those were relaxed by a learned potential and then loosely by DFT, which in a few left the potential's cell as it was.", "In our tests the cohesive energies of 22 transition metals missed by 0.4 eV per atom on average, and a compound carries its elements' errors in proportion.", "The states at the Fermi level are averaged over about 0.1 eV.", "The formation energy is relative to hcp Sc (ferromagnetic in r²SCAN, unlike the real metal; the moments lower that metal by about 40 meV per Sc atom), ferromagnetic fcc Ni and hcp Ru."], "structure": {"cell": {"a": 3.2, "c": 6.23}, "sites": [["Sc", "2g", 0, 0, 0.2515], ["Ni", "1c", 0.5, 0.5, 0], ["Ru", "1d", 0.5, 0.5, 0.5]], "relaxed_in": "r²SCAN", "before_relaxation": {"source": "a calculated one from the Open Quantum Materials Database", "space_group": "P4/mmm", "cell": {"a": 3.214, "c": 6.283}, "sites": [["Sc", "2g", 0, 0, 0.2526], ["Ni", "1c", 0.5, 0.5, 0], ["Ru", "1d", 0.5, 0.5, 0.5]]}}, "values": {"formation_energy_eV_per_atom": -0.584, "energy_above_hull_meV_per_atom": 0, "cohesive_energy_eV_per_atom": 5.34, "band_gap_eV": 0.0, "states_at_fermi_level_per_eV_per_atom": 0.34, "unenhanced_sommerfeld_coefficient_mJ_per_K2_per_mol_of_atoms": 0.79, "density_g_per_cm3": 6.5, "volume_Å3_per_atom": 15.95, "magnetic_order": "none", "dimensions_of_bonding": 3, "is_polar": false, "nearest_neighbours_Å": {"Sc–Ru": 2.74, "Sc–Ni": 2.75}, "neighbours": {"Sc": "4 Ru at 2.74 Å, 4 Ni at 2.75 Å and 6 Sc (1 at 3.10, 1 at 3.13 and 4 at 3.20 Å)", "Ni": "8 Sc at 2.75 Å, 2 Ru at 3.12 Å and 4 Ni at 3.20 Å", "Ru": "8 Sc at 2.74 Å, 2 Ni at 3.12 Å and 4 Ru at 3.20 Å"}, "lowest_mixture_of_other_formulas": [{"formula": "Sc3Ni2Ru", "space_group": "P4/mmm", "share_of_atoms": 0.5, "formation_energy_eV_per_atom": -0.539, "structure_is_from": "OQMD"}, {"formula": "Sc3NiRu2", "space_group": "P4/mmm", "share_of_atoms": 0.5, "formation_energy_eV_per_atom": -0.587, "structure_is_from": "OQMD"}], "energy_above_that_mixture_meV_per_atom": -21}, "notes_on_the_results": {"notes": ["Another structure of this formula, one from the Materials Project in space group Fm-3m, lies 6 meV per atom above the crystal.", "The relaxed crystal is itself among the listed phases, one from OQMD.", "No lower state came from starting with parallel or opposed spins."]}, "run_times": {"relaxation_and_ground_state": ["The learned potential PET-OMat, first guess at the structure, which DFT may not use (4 atoms): 7 s on 4 vCPUs (AMD EPYC).", "r²SCAN single point, 10 runs: from 5 s (4 atoms, 512 k-points, light settings) to 20 s (8 atoms, 256 k-points, spin-polarised, light settings) on 4 vCPUs (AMD EPYC), summing to 1.7 min.", "r²SCAN relaxation (4 atoms, 576 k-points, 4 steps): 10 s on 4 vCPUs (AMD EPYC).", "r²SCAN relaxation (4 atoms, 3,150 k-points, 5 steps): 15 s on 16 vCPUs (AMD EPYC).", "r²SCAN single point with band energies (4 atoms, 648 k-points, bands at 306 k-points): 8 s on 4 vCPUs (AMD EPYC).", "Together these used 13 vCPU-minutes."]}}